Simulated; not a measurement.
{"formula": "Sr2CaSe3", "space_group": "P-3m1", "property": "electric field gradients and quadrupole couplings", "method": {"name": "r²SCAN+rVV10", "program": "dft", "known_error": "In our tests on 74 crystals, 83 quadrupole couplings of various elements lay typically 10% from the measured ones, and within 25% four times in five, though small ones can be far off."}, "notes": ["The gradients are for atoms at rest. Vzz is the tensor's principal value of largest size. A coupling is the size of eQVzz/h, for the isotope's tabulated quadrupole moment Q (Stone, IAEA, INDC(NDS)-0833, 2021). A site's number counts its element's sites in the structure's order.", "The remaining notes are on the crystal's structure and ground state.", "The gap in r²SCAN+rVV10 is typically 20 to 30% too narrow, by our tests."], "values": {"sites": {"Sr": {"Vzz_1e21_V_per_m2": -0.53, "asymmetry": 0.0, "isotope": "87Sr", "quadrupole_coupling_size_MHz": 3.88, "highest_NQR_line_MHz": 0.647}, "Ca": {"Vzz_1e21_V_per_m2": 0.38, "asymmetry": 0.0, "Vzz_axis": "along c", "isotope": "43Ca", "quadrupole_coupling_size_MHz": 0.373, "highest_NQR_line_MHz": 0.08}, "Se1": {"Vzz_1e21_V_per_m2": 1.13, "asymmetry": 0.0}, "Se2": {"Vzz_1e21_V_per_m2": -0.73, "asymmetry": 0.0}}}, "structure": {"cell": {"a": 4.334, "c": 10.627}, "sites": [["Sr", "2d", "1/3", "2/3", 0.328], ["Ca", "1a", 0, 0, 0], ["Se", "1b", 0, 0, 0.5], ["Se", "2d", "1/3", "2/3", 0.8446]], "relaxed_in": "r²SCAN+rVV10", "starting_structure": "a calculated one from the Open Quantum Materials Database"}, "ground_state": {"method": "r²SCAN+rVV10", "program": "dft", "energy_above_hull_meV_per_atom": 9, "magnetic_order": "none"}, "run_times": {"this_property": ["r²SCAN+rVV10 single point with electric field gradients (6 atoms, 243 k-points): 9 s on 4 vCPUs (AMD EPYC)."]}}